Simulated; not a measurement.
{"material": "rutile TiO₂ with 2 V for Ti and 2 N for O in 8 formula units, in the lowest arrangement found, stress-free", "wanted": "its energy against competing phases", "series": ["rutile TiO₂ with 2 M for Ti and 2 N for O in 8 formula units, in the lowest arrangement found, stress-free: M changes", "rutile TiO₂ with n times 1 V for Ti and 1 N for O, in the lowest arrangement found, stress-free: the share changes"], "method": "Plane-wave PAW DFT in VASP 6.6.1 (a patched build, r10), at 0 K and without spin, in a neutral periodic cell, Ti₆V₂O₁₄N₂. It has a cutoff of 600 eV, mostly the GW potentials, a correction for Pulay stress, and 16 k-points, moved a quarter of a step off Γ. The learned potential PET-MAD relaxed all 96 distinct arrangements of the added and missing atoms. It then searched for distortions from 222 shaken starts, and PBEsol relaxed its lowest 6 minima and went on from the lowest. The arrangements had two searches, of which the second and longer favoured symmetric ones, and replaced the first only if PBEsol put it 3 meV per formula unit lower. As the cell repeats, its added V atoms form endless rows of sites under 4.7 Å apart. Each functional relaxed the atoms and the lattice itself, and went on downhill wherever a vibration at Γ was unstable, alone or with a strain, whose stiffness was taken from the learned potential. So only distortions with this cell's period were tried. Each other phase has its own search and relaxations, in a cell and on a k-mesh of its own. The α-PbO₂-type cell had no test of its vibrations in DFT. HSE06's energies are for the r²SCAN+rVV10 structures, as PBEsol's on a fine k-mesh plus the hybrid's change from it on a coarse one.", "definitions": "A formula unit is that of the undoped host, TiO₂, with its share of any added or missing atoms. Energies have no zero-point or thermal part, and no surfaces. A cell's framework is the bonds of the cations on Ti's sites, up to 1.3 times each one's mean length. The cell counts as its phase while it keeps most of the ideal framework's bonds, gains few others, and keeps roughly its shape, so it may be tilted, distorted, or rebuilt around a dopant. Coordinations are Hoppe's effective ones.", "known_errors": ["Against measurements, where the first method is judged by marks that were set beforehand.", "The enthalpy from undoped rutile to anatase, brookite and α-PbO₂-type TiO₂, in r²SCAN+rVV10, PBEsol, the LDA and HSE06: 3 changes are off by 169%, 287%, 240% and 305% of their mean size (mark 50%); the sign is right in 0, 0, 0 and 0 of 3 (mark 100%). That misses.", "Every method here puts undoped anatase, brookite and α-PbO₂-type TiO₂ below rutile, though all three are measured to lie above it.", "In four cases, finer k-meshes moved these energies by up to 1.5 meV per formula unit (6% of that difference), and HSE06's by up to 4 meV (1% of that one).", "A doped cell is one arrangement, and not an average over them. So the arrangement, and the cell's shape, can decide the sign of a change, and of a trend with the share.", "The learned potential slightly favours polar forms. Of the first 135 cells that were searched again from another seed, two ended lower, by 1 and 4 meV per formula unit. "], "the anatase phase's energy over the rutile one's, in meV per formula unit": {"r²SCAN+rVV10": -23.9, "PBEsol": -73.7, "LDA": -50.0, "HSE06": -102.0, "methods_agree_on_the_sign": "yes"}, "the α-PbO₂-type phase's energy over the rutile one's, in meV per formula unit": {"r²SCAN+rVV10": -13.1, "PBEsol": -2.9, "LDA": -18.3, "HSE06": 24.7, "methods_agree_on_the_sign": "no"}, "changes": {"from": "rutile TiO₂, stress-free", "the anatase phase's energy over the rutile one's, in meV per formula unit": {"r²SCAN+rVV10": -19.6, "PBEsol": -10.9, "LDA": -15.4, "HSE06": -10.7, "methods_agree_on_the_sign": "yes"}, "the α-PbO₂-type phase's energy over the rutile one's, in meV per formula unit": {"r²SCAN+rVV10": 13.5, "PBEsol": 19.5, "LDA": 10.2, "HSE06": 30.9, "methods_agree_on_the_sign": "yes"}}, "each_phase_in_r²SCAN+rVV10": {"rutile": {"space_group": "P1", "a_b_c_A": [4.604, 4.595, 2.938], "volume_per_formula_unit_A3": 31.08, "mean_bond_A_and_coordination": {"V": [1.828, 4.4], "Ti": [1.942, 5.6]}, "framework's_bonds": {"ideal": 48, "lost": 0, "new": 0}, "largest_shift_from_an_ideal_site_A": 0.26, "HSE06_gap_eV": 2.78}, "anatase": {"space_group": "P2_1", "a_b_c_A": [3.794, 3.794, 9.343], "volume_per_formula_unit_A3": 33.63, "mean_bond_A_and_coordination": {"Ti": [1.944, 5.8], "V": [1.814, 4.3]}, "framework's_bonds": {"ideal": 48, "lost": 0, "new": 0}, "largest_shift_from_an_ideal_site_A": 0.31, "HSE06_gap_eV": 2.47}, "α-PbO₂-type": {"space_group": "P2_1", "a_b_c_A": [4.508, 5.522, 4.854], "volume_per_formula_unit_A3": 30.2, "mean_bond_A_and_coordination": {"Ti": [1.935, 5.4], "V": [1.844, 4.5]}, "framework's_bonds": {"ideal": 48, "lost": 0, "new": 0}, "largest_shift_from_an_ideal_site_A": 0.13, "HSE06_gap_eV": 2.93}}, "run_times": ["a search with the learned potential PET-MAD, 3 runs (24 atoms): 118 to 184 s each on 16 vCPUs (AMD EPYC, Intel Xeon).", "a search with the learned potential PET-MAD, 3 runs (24 atoms): 119 to 192 s each on 32 vCPUs (AMD EPYC, Intel Xeon).", "PBEsol relaxation in VASP, 18 runs (24 atoms): 115 to 532 s each on 16 vCPUs (AMD EPYC, Intel Xeon).", "PBEsol forces on displaced atoms in VASP, 15 runs (24 atoms): 700 to 1,588 s each on 16 vCPUs (AMD EPYC, Intel Xeon).", "r²SCAN+rVV10 relaxation in VASP, 4 runs (24 atoms): 534 to 1,317 s each on 16 vCPUs (AMD EPYC, Intel Xeon).", "PBEsol permittivity and Born charges by perturbation theory in VASP, 3 runs (24 atoms): 835 to 1,293 s each on 16 vCPUs (AMD EPYC, Intel Xeon).", "r²SCAN+rVV10 forces on displaced atoms in VASP, 8 runs (24 atoms): 857 to 1,388 s each on 16 vCPUs (AMD EPYC, Intel Xeon).", "r²SCAN+rVV10 relaxation under constant forces in VASP, 3 runs (24 atoms): 906 to 2,171 s each on 16 vCPUs (AMD EPYC).", "r²SCAN+rVV10 levels on a fine mesh in VASP (24 atoms): 822 s on 16 vCPUs (AMD EPYC).", "PBEsol relaxation under constant forces in VASP, 2 runs (24 atoms): 435 to 545 s each on 16 vCPUs (AMD EPYC).", "PBEsol levels on a fine mesh in VASP, 4 runs (24 atoms): 282 to 433 s each on 16 vCPUs (AMD EPYC).", "LDA relaxation in VASP, 3 runs (24 atoms): 122 to 500 s each on 16 vCPUs (AMD EPYC).", "LDA forces on displaced atoms in VASP, 6 runs (24 atoms): 112 to 921 s each on 16 vCPUs (AMD EPYC, Intel Xeon).", "LDA permittivity and Born charges by perturbation theory in VASP (24 atoms): 1,182 s on 16 vCPUs (AMD EPYC).", "LDA relaxation under constant forces in VASP, 2 runs (24 atoms): 367 to 463 s each on 16 vCPUs (AMD EPYC).", "LDA levels on a fine mesh in VASP (24 atoms): 330 s on 16 vCPUs (AMD EPYC).", "HSE06 single point in VASP, 3 runs (24 atoms): 654 to 808 s each on 32 vCPUs (AMD EPYC).", "dielectric-dependent hybrid single point in VASP (24 atoms): 410 s on 32 vCPUs (AMD EPYC)."]}